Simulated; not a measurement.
{"step": "Ru(Me-amd)2* → Ru(CH3NC(CH3)NCH2)(Me-amd)* + H*", "abbreviations": {"Me-amd": "N,N'-dimethylacetamidinate, C4H9N2"}, "face": "CsCl-type RuSi(110)", "about": "Part of a network of reactions for the thermal atomic layer deposition of RuSi on itself. The slab was cut from the crystal at rev-vdW-DF2's lattice (a = 2.931 Å), and is 6.3 Å thick, with its lowest 50% of atoms held and Ru and Si outermost. In rev-vdW-DF2 it had the lowest surface energy of 8 endings of 5 low-index faces that aren't polar, each in its smallest cell, at chemical potentials midway between those of the film's equilibria with its two neighbouring solids. In rev-vdW-DF2's tests of this slab with Cl, CO and an adatom, a finer k-mesh than the energies' moved an energy of adsorption by up to 0.03 eV (1.5%), a wider cell (where the site was the same) by 0.02 eV (1.1%), and more held layers by 0.04 eV (2.2%), where the percentages are of those energies' mean size. The film is taken to be this form of the crystal, though it may grow in another, or be amorphous.", "method": "Plane-wave PAW DFT in our DFT code. rev-vdW-DF2 made the structures and vibrations, from starts that learned potentials proposed, and r²SCAN+rVV10, optB88-vdW and RPBE are single points on those structures. optB88-vdW is close kin to rev-vdW-DF2, so their agreement shows little, and RPBE has no dispersion, so it binds large fragments too weakly. A star marks what is adsorbed. Each fragment is alone in its cell on a clean face, where a film that grows is crowded and rough. Energies are electronic, with no zero-point energy unless they say so. The slab is Ru56Si56, with its lowest 56 atoms held, in a cell of 1.70 nm² by 25 Å, with a dipole correction. Its k-mesh is 2×2 shifted for structures and 3×3 for energies, which are extrapolated from a Gaussian smearing of 0.2 eV. Each energy had a search for lower electronic states. rev-vdW-DF2's also tested for a magnet, and the other methods have spin only where it found one. Wavenumbers are with the slab held still, so by the reduced mass the stretch of a bond to one of its atoms is too low, by up to about half where that atom is much the lighter. Reactants and products are each at their lowest found, and apart, from runs that aren't among those timed here. Atoms count as bonded within 1.22 times the sum of their covalent radii plus 0.1 Å, and hollows of different stacking aren't told apart.", "search": "The learned potential PET-MAD began 18 scans and 40 guesses with the bonds half made, and refined the lowest, which it also tried at 24 other places. Another learned potential climbed from 32 copies of the lowest tops. A second search began from a low pose of Ru(Me-amd)2* that DFT had relaxed, and DFT also tried pulling that apart. DFT tried 3 of the lowest paths, and a lower one may exist. Moves between sites and conformers are taken to be faster than the step. One calculator jumped between all these structures, which is the likely cause of any warning on its trajectory's energy.", "known_errors": ["Against 15 barriers of small molecules on Ru, Rh, Ir and NiAl, derived from measurements (three are those of functionals that match molecular beams, one of them RPBE), the mean absolute error was 0.41 eV (46% of the mean size) in rev-vdW-DF2, 0.50 (55%) in r²SCAN+rVV10, 0.35 (39%) in optB88-vdW and 0.16 (18%) in RPBE. On average rev-vdW-DF2 put the 7 from the gas 0.56 eV (77%) too low, the 5 splittings on the surface 0.29 eV (31%) too low and the 3 recombinations 0.28 eV (22%) too high. In rev-vdW-DF2, 29 differences between them of over 0.2 eV (0.87 on average) were 58% off, and 86% had the right sign. So rev-vdW-DF2 missed our pass mark (0.2 eV and 25%, with differences under 50% off and 85% right in sign). RPBE met it. Trends between faces are barely tested. No measured case had a halogen, a precursor or a large ligand, or was on Mo or a silicide.", "In all 26 whole reactions that were checked against tabulated enthalpies (of metal halides, carbonyls and RuO₄), all four methods put the way from the gaseous precursor to the film too far uphill, by a mean 1.6 to 1.9 eV a molecule (47% to 57% of the mean size). Their spread doesn't show this error, and how it's shared among the steps is unknown.", "A random 162 steps were searched again on PET-MAD alone, about three times as hard and from another seed. In rev-vdW-DF2 its top was over 0.1 eV lower (about 14% of a typical barrier) in 24, and that much higher in 11. Only 10 of the lower ones were converged saddles that lead to the products, and those were at most 0.5 eV lower.", "As a test of the program alone, VASP made r²SCAN+rVV10 single points on the same structures for 1099 steps of smaller fragments without spin. Its barriers differed from our DFT code's by a mean 0.004 eV (0.6% of their mean size), and by at most 0.03."], "outcome": "The top is a saddle that was converged on DFT's forces, with a negative curvature along its mode. DFT relaxations from its two sides gave the structures before and after it. Those could stop at 0.05 eV/Å, so either may be a shelf and no true minimum.", "top_above_the_reactants_eV": {"rev-vdW-DF2": 1.35, "r²SCAN+rVV10": 1.46, "optB88-vdW": 1.46, "RPBE": 1.27, "range": "0.19 eV, 14% of their mean size (0.11 eV without RPBE)"}, "reaction_energy_eV": {"rev-vdW-DF2": 0.65, "r²SCAN+rVV10": 0.73, "optB88-vdW": 0.74, "RPBE": 0.59, "range": "0.15 eV, 22% of their mean size (0.09 eV without RPBE)", "signs": "agree"}, "rates": {"about": "By transition-state theory, at kT/h over the highest in free energy of the top and the two sides, with no tunnelling, diffusion or count of equivalent paths. Where two fragments meet, a constant is per site, and is to be multiplied by both coverages. The adsorbate's atoms vibrate harmonically on a rigid slab, with imaginary modes and those under 50 cm⁻¹ raised to that, which understates the entropy of what is loosely bound.", "°C": [200, 300, 400], "forward": {"rev-vdW-DF2_zero_point_change_to_the_top_eV": -0.18, "rev-vdW-DF2_prefactor_over_the_top_at_300_°C_per_s": "2.3e+13", "log10_rate_constant_per_s": {"rev-vdW-DF2": [0.9, 3.1, 4.7], "r²SCAN+rVV10": [-0.3, 2.2, 3.9], "optB88-vdW": [-0.4, 2.1, 3.8], "RPBE": [1.6, 3.8, 5.3], "range": [2.0, 1.7, 1.5], "range_without_RPBE": [1.3, 1.0, 0.9]}}, "backward": {"rev-vdW-DF2_zero_point_change_to_the_top_eV": 0.0, "rev-vdW-DF2_prefactor_over_the_top_at_300_°C_per_s": "5.3e+12", "log10_rate_constant_per_s": {"rev-vdW-DF2": [5.3, 6.6, 7.5], "r²SCAN+rVV10": [5.0, 6.4, 7.3], "optB88-vdW": [5.0, 6.4, 7.3], "RPBE": [5.5, 6.7, 7.6], "range": [0.5, 0.3, 0.3], "range_without_RPBE": [0.3, 0.2, 0.2]}}}, "in_rev-vdW-DF2": {"apart": {"Ru(Me-amd)2*": "Ru to 2 Ru and 2 Si; N to 1 Ru (×4)", "Ru(CH3NC(CH3)NCH2)(Me-amd)*": "Ru to 2 Ru and 2 Si; C to 1 Ru; N to 1 Ru (×3)", "H*": "H to 1 Ru"}, "along_the_path": {"before": {"eV_against_the_top_on_the_structures_mesh": -0.99, "parting_C2–H4_Å": 1.1, "bonded": "Ru to 2 Ru and 2 Si; N to 1 Ru (×3)"}, "top": {"eV_against_the_top_on_the_structures_mesh": 0.0, "parting_C2–H4_Å": 1.59, "bonded": "Ru to 2 Ru and 2 Si; C to 1 Ru; H to 1 Ru; N to 1 Ru (×3)"}, "after": {"eV_against_the_top_on_the_structures_mesh": -0.36, "parting_C2–H4_Å": 2.68, "bonded": "Ru to 2 Ru and 2 Si; C to 1 Ru; H to 2 Ru and 1 Si; N to 1 Ru (×3)"}}, "at_the_top": {"bonds_to_the_slab_Å": {"Ru1–Si(s)": [2.29, 2.37], "Ru1–Ru(s)": [2.69, 2.8], "C2–Ru(s)": [2.29], "H4–Ru(s)": [1.64], "N6–Ru(s)": [2.12], "N21–Ru(s)": [2.15], "N27–Ru(s)": [2.17]}, "own_bonds_Å": {"Ru1–N6": 2.1, "C2–N6": 1.47, "N6–C7": 1.41, "C7–C8": 1.49, "Ru1–N12": 2.14, "C7–N12": 1.3, "N12–C13": 1.45, "Ru1–N21": 2.1, "C17–N21": 1.48, "N21–C22": 1.41, "C22–C23": 1.51, "C22–N27": 1.32, "N27–C28": 1.47}, "bader_charge_e": -0.8, "bader_charges_e": {"Ru1": 0.06, "C2": 0.18, "N6": -1.01, "C7": 0.96, "C8": 0.01, "N12": -1.14, "C13": 0.35, "C17": 0.3, "N21": -1.0, "C22": 0.9, "C23": 0.02, "N27": -1.07, "C28": 0.31}, "work_function_eV": {"clean": 5.13, "with_it": 3.52}, "d_band_centre_of_the_bonded_atoms_when_clean_eV": -1.32, "largest_move_of_a_slab_atom_Å": 0.29, "wavenumbers_cm-1": "825i 58 62 68 84 92 102 106 109 128 149 158 186 189 201 212 218 227 239 247 279 282 309 347 357 370 377 413 463 480 518 520 548 559 609 630 779 783 812 922 950 986 989 1005 1015 1066 1069 1081 1087 1091 1096 1119 1126 1134 1179 1243 1245 1346 1349 1372 1381 1391 1403 1410 1414 1416 1422 1425 1428 1433 1441 1444 1464 1487 1605 1949 2881 2897 2907 2914 2926 2940 2941 2968 2975 2978 2990 3006 3007 3010 3021 3040 3056", "structure_Å": "Ru1 0.00 0.00 1.60; C2 -3.03 0.67 2.13; H3 -3.77 1.47 2.30; H4 -3.22 -0.73 1.39; H5 -3.06 0.00 3.00; N6 -1.68 1.21 1.95; C7 -1.08 1.93 3.00; C8 -1.70 3.12 3.65; H9 -1.58 3.10 4.74; H10 -2.77 3.18 3.40; H11 -1.23 4.04 3.27; N12 0.10 1.42 3.19; C13 1.14 2.04 3.99; H14 1.81 2.61 3.34; H15 0.73 2.71 4.76; H16 1.74 1.25 4.48; C17 2.21 -1.79 2.91; H18 2.07 -1.38 3.93; H19 2.62 -2.81 2.99; H20 2.94 -1.16 2.39; N21 0.96 -1.80 2.12; C22 -0.13 -2.43 2.75; C23 -0.26 -2.25 4.25; H24 0.18 -3.09 4.81; H25 -1.31 -2.17 4.54; H26 0.24 -1.33 4.58; N27 -1.00 -3.18 2.10; C28 -2.07 -3.80 2.89; H29 -2.55 -4.58 2.29; H30 -2.84 -3.06 3.16; H31 -1.68 -4.27 3.81; Si(s) 1.32 1.05 0.05; Si(s) -1.34 -0.92 -0.12; Ru(s) -1.35 1.80 -0.07; Ru(s) 1.15 -1.80 -0.02; Ru(s) -3.64 0.06 0.01; Ru(s) -1.25 -3.39 -0.04"}}, "notes": ["Whatever has over nine atoms other than H is in a wider cell than the rest. Each energy is taken against its own cell's clean slab."], "run_times": ["a search for a fragment's poses with the learned potential PET-MAD (143 atoms): 1,107 s on 16 vCPUs (AMD EPYC).", "a search for a step's saddles with the learned potential PET-MAD, 2 runs (143 atoms): 1,557 to 1,742 s each on 16 vCPUs (AMD EPYC).", "rev-vdW-DF2 search for a saddle and its ends in our DFT code, with the learned potential PET-MAD choosing the steps, 4 runs (143 atoms): 1,128 to 7,252 s each on 16 vCPUs (AMD EPYC, Intel Xeon).", "rev-vdW-DF2 relaxation of a slab in our DFT code (112 atoms): 51 s on 16 vCPUs (AMD EPYC).", "rev-vdW-DF2 single point on a slab in our DFT code, with a search for lower electronic states, 3 runs (112 to 143 atoms): 32 to 555 s each on 16 vCPUs (AMD EPYC).", "r²SCAN+rVV10 single point on a slab in our DFT code, with a search for lower electronic states, 2 runs (112 to 143 atoms): 232 to 715 s each on 16 vCPUs (AMD EPYC, Intel Xeon).", "optB88-vdW single point on a slab in our DFT code, with a search for lower electronic states, 2 runs (112 to 143 atoms): 64 to 106 s each on 16 vCPUs (AMD EPYC).", "RPBE single point on a slab in our DFT code, with a search for lower electronic states, 2 runs (112 to 143 atoms): 51 to 96 s each on 16 vCPUs (AMD EPYC).", "searches for saddles and their ends with a learned potential, and not DFT (143 atoms): 34 s on one shared H100.", "rev-vdW-DF2 force constants of an adsorbate by finite differences in our DFT code, 6 runs (143 atoms): 729 to 2,214 s each on 16 vCPUs (AMD EPYC, Intel Xeon)."]}